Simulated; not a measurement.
{"formula": "VO", "space_group": "Pmmn", "property": "lattice thermal conductivity", "of": {"temperature_K": 300}, "method": {"name": "the phonons' Boltzmann equation with three-phonon, four-phonon and isotope scattering but none by spins, and wave-like tunnelling between branches, on forces from r²SCAN+U", "program": "The DFT code, phono3py 4.13 and FourPhonon 1.3, with our own scripts for the force constants", "known_error": "In our test of r²SCAN near 300 K on 44 crystals that are bonded in three dimensions, it lay typically 13% above single crystals' measured values and 50% above polycrystals', and one in ten was off by a factor of 2. None of those was a metal or a magnet, or held hydrogen."}, "notes": ["The conductivity is a mean over directions, for the perfect lattice as it is at 0 K, whether or not that survives to this temperature.", "The force constants were fitted to the forces in 90 randomly displaced supercells, with Born charges found by perturbation theory with PBEsol+U, on the crystal as relaxed in that, with a U of 2.4 eV on V.", "The forces are those of the antiferromagnetic state that was calculated, at 0 K. Heat that the spins carry is left out, and so is their scattering of phonons. That scattering would lower the lattice's part, above all where the spins are disordered. In our test at 300 K, MnF₂, MnO and MnTe, and NiO and Fe₂O₃ with a U, came out at 0.7 to 1.4 times their measured conductivities, but Cr₂O₃ at 3.4 times.", "The strongest bonds set the cubic forces' share, which says little of a loosely held atom.", "The carriers' medians are weighted by the heat that each mode carries, and that of the free path needn't be the product of the other two. These medians follow whichever modes still carry the heat, so more scattering can raise them.", "Branches are counted from the lowest at each wavevector.", "The phonons' mesh has 3,757 wavevectors, and a listed mode's share of the heat is that of all its equivalent wavevectors together. The modes nearest Γ also stand for the longer waves that the mesh misses, so their shares, and those of the lowest frequencies, depend on the mesh.", "The grains' walls are taken to scatter every phonon. The values by axis within one grain have the bulk crystal's tunnelling.", "The heat capacity and the diffusivity too are the vibrations' alone.", "Wavevectors q are in the reciprocal axes of the conventional cell.", "The remaining notes are on the crystal's structure and ground state.", "In our tests on oxides, the gap in r²SCAN with a U missed measured ones by 0.5 eV on average, and was about as often too wide as too narrow.", "r²SCAN+U can choose the wrong magnetic order, or give one to a crystal that really has none."], "caution": "The crystal's structure or ground state is in some doubt; see the notes after the results.", "structure": {"origin_choice": 2, "cell": {"a": 3.149, "b": 4.299, "c": 2.958}, "sites": [["V", "2a", 0.25, 0.25, 0.2146], ["O", "2b", 0.25, 0.75, 0.2818]], "relaxed_in": "r²SCAN+U (U = 1 eV on V)", "starting_structure": "a calculated one from the Materials Project"}, "values": {"conductivity_W_per_m_K": 63, "conductivity_by_axis_W_per_m_K": {"a": 74, "b": 59, "c": 55}, "isotopically_pure_conductivity_W_per_m_K": 63, "conductivity_in_100_nm_grains_W_per_m_K": 32, "conductivity_by_axis_within_one_100_nm_grain_W_per_m_K": {"a": 39, "b": 31, "c": 27}, "frequency_below_which_heat_is_carried_in_100_nm_grains_cm-1": {"50%": 170, "90%": 276}, "percent_of_heat_by_the_lowest_three_branches_in_100_nm_grains": 78, "lattice_thermal_diffusivity_mm2_per_s": 19, "isochoric_heat_capacity_MJ_per_m3_K": 3.26, "heat_carriers": {"median_free_path_nm": 75, "median_speed_km_per_s": 3.6, "median_lifetime_ps": 16, "percent_of_heat_capacity_that_carries_half_the_heat": 3.4}, "frequency_below_which_heat_is_carried_cm-1": {"50%": 135, "90%": 237}, "percent_of_heat_by_frequency_cm-1": {"0 to 50": 16, "50 to 100": 17, "100 to 150": 24, "150 to 200": 24, "200 to 250": 11, "250 to 300": 5, "over 300": 3}, "percent_of_heat_by_branch": {"1": 48, "2": 24, "3": 15, "4": 4, "5": 5, "6": 2, "7 to 12": 2}, "modes_that_carry_the_most_heat": [{"branch": 2, "at": "q = (1/17, 0, 1/17)", "equivalent_wavevectors": 4, "frequency_cm-1": 34, "speed_km_per_s": 3.8, "lifetime_ps": 640, "percent_of_heat": 2.7}, {"branch": 1, "at": "q = (1/17, 1/13, 1/17)", "equivalent_wavevectors": 8, "frequency_cm-1": 39, "speed_km_per_s": 3.6, "lifetime_ps": 340, "percent_of_heat": 2.3}, {"branch": 1, "at": "q = (1/17, 0, 1/17)", "equivalent_wavevectors": 4, "frequency_cm-1": 31, "speed_km_per_s": 3.5, "lifetime_ps": 460, "percent_of_heat": 1.6}, {"branch": 1, "at": "q = (0, 0, 1/17)", "equivalent_wavevectors": 2, "frequency_cm-1": 22, "speed_km_per_s": 3.3, "lifetime_ps": 780, "percent_of_heat": 1.6}, {"branch": 1, "at": "q = (1/17, 0, 0)", "equivalent_wavevectors": 2, "frequency_cm-1": 22, "speed_km_per_s": 3.6, "lifetime_ps": 720, "percent_of_heat": 1.5}, {"branch": 1, "at": "q = (0, 1/13, 0)", "equivalent_wavevectors": 2, "frequency_cm-1": 20, "speed_km_per_s": 3.4, "lifetime_ps": 730, "percent_of_heat": 1.3}, {"branch": 2, "at": "q = (0, 1/13, 0)", "equivalent_wavevectors": 2, "frequency_cm-1": 20, "speed_km_per_s": 3.4, "lifetime_ps": 680, "percent_of_heat": 1.3}, {"branch": 3, "at": "q = (1/17, 1/13, 0)", "equivalent_wavevectors": 4, "frequency_cm-1": 62, "speed_km_per_s": 7.1, "lifetime_ps": 82, "percent_of_heat": 1.2}], "heat_capacity_weighted_anharmonic_linewidth_percent_of_frequency": 0.54, "cubic_forces_at_classical_thermal_displacements_percent_of_harmonic": 17, "four_phonon_percent_of_heat_carrying_phonons_scattering": 6, "tunnelling_percent_of_conductivity": 0}, "ground_state": {"method": "r²SCAN+U", "program": "dft", "energy_above_hull_meV_per_atom": 0, "magnetic_order": "antiferromagnetic"}, "notes_on_the_results": {"notes": ["The conductivity would be 7% higher without four-phonon scattering, and 3% lower in the relaxation-time approximation.", "Our own correction for the longest sound waves, which phono3py's mesh samples poorly, gives 6% of the conductivity.", "By the fitted force constants, the lowest optical mode at Γ is 196 cm⁻¹, moving the atoms mostly along a, with 82% of its kinetic energy on V and 18% on O; and the lowest mode of the waves that double the cell, at q = (0, 1/2, 0), is 136 cm⁻¹, moving the atoms mostly along a, with 76% of its kinetic energy on V and 24% on O.", "A separate calculation of its harmonic spectrum, by frozen waves, found no imaginary mode at its own wavevectors.", "The remaining notes are on the crystal's structure and ground state.", "The crystal's relaxation began in space group P4/nmm with 4 atoms in the primitive cell, and didn't keep that symmetry.", "The lowest calculated mixture of competing phases rests on the fitted energy of V, with which that metal's compounds are usually off by 0.1 eV for each of its atoms, and seldom by over 0.3. Alloys and other metal-rich compounds of V are left out in r²SCAN+U, and one of them might lower the mixture."]}, "run_times": {"this_property": ["Drawing of randomly displaced supercells: 1 s on 4 vCPUs (AMD EPYC).", "r²SCAN+U single point, 74 runs (spin-polarised): from 13 s (24 atoms, 12 k-points) to 48 s (40 atoms, 2×2×2 k-mesh) on 4 vCPUs (AMD EPYC), summing to 35 min.", "r²SCAN+U single point, 20 runs (spin-polarised): from 14 s (32 atoms, 16 k-points) to 31 s (40 atoms, 24 k-points) on 16 vCPUs (AMD EPYC), summing to 6.3 min.", "PBEsol+U single point, 2 runs (8 atoms, spin-polarised): 9 s (120 k-points) and 13 s (490 k-points) on 4 vCPUs (AMD EPYC).", "PBEsol+U relaxation (8 atoms, 120 k-points, spin-polarised, 8 steps): 16 s on 4 vCPUs (AMD EPYC).", "PBEsol+U single point with band energies, 3 runs (8 atoms, 490 k-points, spin-polarised): from 10 s (bands at 7 k-points) to 14 s (bands at 16 k-points) on 4 vCPUs (AMD EPYC), summing to 36 s.", "PBEsol+U DFPT permittivity and Born charges with their ground state (8 atoms, 200 k-points, 800-point k-mesh for the field's response in a reduced basis, 1,120-point k-mesh for the sum of the electric susceptibility, spin-polarised): 99 s on 16 vCPUs (AMD EPYC).", "phono3py and FourPhonon, phonon Boltzmann transport with three-phonon scattering and randomly sampled four-phonon processes, after a fit of force constants to given forces (4 atoms, 3,757 three-phonon q-points): 5.0 min on 16 vCPUs (AMD EPYC).", "Together these used 5.9 vCPU-hours."]}}